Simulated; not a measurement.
{"property": "adsorption energy", "adsorbate": "BF3", "adsorbate_name": "boron trifluoride", "adsorbate_formula": "BF3", "surface": "bare wurtzite ZnO(10-10)", "series": ["Adsorption of the compounds MF3 on bare wurtzite ZnO(10-10), changing the central atom M", "Adsorption of BF3 on the bare nonpolar faces of hexagonal semiconductors, changing the compound", "Adsorption of BF3 on bare oxides, changing the oxide", "Adsorption of BF3 on wurtzite ZnO(10-10), changing how the surface is ended"], "definition": "The energy of the slab with one adsorbate, less those of the relaxed clean slab and the free adsorbate, so that a negative one means binding. It has no zero-point, thermal or spin–orbit term.", "method": "Plane-wave PAW DFT, with a dipole correction and Gaussian smearing of 0.01 eV, extrapolated to none. r²SCAN+rVV10 relaxed the slabs at a cutoff of 570 eV with the Γ point. rev-vdW-DF2, RPBE-D3, HSE06-D3 and ωB97M-V are self-consistent single points on those structures, at 510 eV (570 for ωB97M-V). D3 is the dftd3 library's, with zero damping for RPBE and Becke–Johnson damping for HSE06. The free adsorbate is in a box, at Γ. The DFT code's cutoffs are the middle of a smooth edge, and its single points have its search for lower electronic states. The slab's runs have no spin, and that with the adsorbate was tested for a magnetic state.", "slab": "The slab was cut from the bulk crystal, with 4 bilayers, of which the lowest 2 are held. Its back is bare and relaxed. Its cell has 64 Zn and 64 O, and one adsorbate on one side, which is 0.75 per nm².", "search": "The learned potential PET-MAD with D3 and another learned potential proposed poses from 208 starts and 48 further moves. DFT took a few steps in 10 trials, and went on to relax 4. The search was for the whole molecule, and didn't look for its reactions, whose products may lie much lower. Starts were put in contact, so a barrier may lie between the gas and a structure here.", "known_errors": "Against 25 measured energies of small molecules on bare MgO, TiO₂ and ZnO, r²SCAN+rVV10 passed our check. It missed them by 0.12 eV on average (20% of their mean), always binding too strongly, and changes between like cases by 0.08 eV (23%). The other methods' errors in the energies were 9% in rev-vdW-DF2, 17% in RPBE-D3, 24% in HSE06-D3 and 19% in ωB97M-V. None of those adsorbates had B or F, so this case counts as unchecked. In 76 adsorptions of molecules on silicon and, less often, its oxide and nitride, mostly weak ones, the mean differences from our values corrected to CCSD(T) were 8% (0.05 eV) for r²SCAN+rVV10, 10% for rev-vdW-DF2, 12% for ωB97M-V, 15% for RPBE-D3 and 17% for HSE06-D3. In 70 random cases, two searches that were at least as thorough as this one differed by over 0.05 eV in five (by up to 1.2 eV, or about 50%), and in a sixth only one of them found a minimum with the molecule whole. So a lower structure is missed in a few per cent or more. In 25 cases, 1.3 to 2 times the area moved the energy by 0.02 eV on average (1%), and 0.19 at most. In 27 cases on nine crystalline faces, a slab half as thick again moved it by 0.01 eV on average (1%) and 0.08 at most, but on rutile TiO₂(110) the thickness moved it by up to 0.3 eV (12%).", "adsorption_energy_eV": {"r²SCAN+rVV10": -1.9, "rev-vdW-DF2": -1.57, "RPBE-D3": -1.49, "HSE06-D3": -1.85, "ωB97M-V": -1.96}, "agreement": "The 5 functionals agree on the sign. They span 0.47 eV, or 25% of r²SCAN+rVV10's value.", "log10_of_the_desorption_rate_per_s": {"about": "Only an estimate, which takes the binding energy for the barrier. Its prefactor of 1e16 per second is assumed, and could be off by two or three powers of ten. Each 0.1 eV of error in the energy is about another, and r²SCAN+rVV10 mostly binds too strongly, so the true rate is probably higher, and may lie outside the range. A reaction may come first.", "150 °C": {"r²SCAN+rVV10": -7, "range_over_the_functionals": [-7, -2]}, "300 °C": {"r²SCAN+rVV10": -1, "range_over_the_functionals": [-1, 3]}}, "in_r²SCAN+rVV10": {"geometry": {"about": "A bond here is a distance within 0.4 Å of the sum of two covalent radii, or 0.3 Å with H.", "binding": "Its B is bonded to 1 O of the surface; 1 of its F is bonded to 1 Zn of the surface.", "bonds_to_the_surface": {"adsorbate B (which had bonds to 3 F) to surface O (which had bonds to 3 Zn)": {"ang": [1.49], "bond_index_ICOBI": [0.8]}, "adsorbate F (which had bonds to 1 B) to surface Zn (which had bonds to 3 O)": {"ang": [2.06], "bond_index_ICOBI": [0.12]}}, "height_of_its_lowest_B_over_the_outermost_O_ang": 1.46, "its_most_changed_bonds_free_and_adsorbed_ang": {"B–F": [[1.311, 1.472], [1.311, 1.371], [1.311, 1.367]]}, "angles_free_and_adsorbed_deg": {"at its bonded B": [[120.0, 120.0, 120.0], [108.2, 109.4, 113.3]]}, "largest_move_in_the_slab_but_for_H_ang": {"Zn": 0.31}, "shortest_distance_to_its_periodic_images_ang": 8.36}, "parts_of_the_energy_eV": {"straining_the_slab": 0.43, "straining_the_adsorbate": 1.89, "joining_the_two_in_those_shapes": -4.22}, "rVV10's_term_within_the_whole_eV": -0.21, "bader_charges_e": {"net_on_the_adsorbate's_atoms": -0.06, "at_its_closest_bonds_before_and_after": {"adsorbate B (which had bonds to 3 F)": [2.51, 2.5], "surface O (which had bonds to 3 Zn)": [-1.25, -1.41], "adsorbate F (which had bonds to 1 B)": [-0.84, -0.84], "surface Zn (which had bonds to 3 O)": [1.25, 1.33]}}, "dipole_of_the_free_adsorbate_debye": 0.0, "shift_of_the_vacuum_level_on_adsorption_eV": 0.63, "vibrations": {"about": "Harmonic and unscaled. The slab is fixed but for atoms bonded to the adsorbate (unless 6.5 or more times as heavy as their partner), so some modes are partly the slab's. The zero-point change is with all of it fixed. The adsorbed list has only modes with over 12% of their kinetic energy on the adsorbate. Modes against the surface are rough, and those under 100 cm⁻¹ aren't listed.", "free_per_cm": [1465, 1461, 886, 684, 477, 476], "adsorbed_per_cm": [1203, 1055, 864, 756, 593, 575, 552, 440, 401, 285, 256, 225, 213, 184, 135, 101], "change_of_zero_point_energy_on_adsorption_eV": 0.02}, "other_relaxed_structures": [{"binding": "Its B is bonded to 1 O of the surface; 1 of its F is bonded to 1 Zn of the surface.", "closest_bonds": ["adsorbate B (which had bonds to 3 F) to surface O (which had bonds to 3 Zn), 1.48 Å", "adsorbate F (which had bonds to 1 B) to surface Zn (which had bonds to 3 O), 2.07 Å"], "energy_from_the_same_zero_eV": -1.83}], "structure": {"about": "In Å, from the slab's nearest atom, with z along the outward normal.", "cell_ang": [[12.903, 0.0, 0.0], [0.0, 10.392, 0.0], [0.0, 0.0, 26.0]], "adsorbate": ["B 0.02 0.40 1.44", "F 1.05 -0.24 2.08", "F 0.25 1.85 1.45", "F -1.20 0.16 2.01"], "nearest_atoms_of_the_slab": ["O 0.00 0.00 0.00", "Zn 0.03 3.24 -0.06", "Zn 0.02 -1.90 -0.30", "O 1.62 2.55 -0.99", "Zn 1.70 0.62 -0.91", "Zn -1.70 0.61 -0.90", "O -3.24 -0.07 -0.06", "O 3.23 -0.04 -0.04", "O -1.58 2.55 -0.95", "O 0.01 5.11 0.00", "Zn 3.24 -1.86 -0.30", "Zn -3.23 -1.89 -0.32", "Zn 3.23 3.35 -0.34"]}}, "orbital_levels_from_the_vacuum_eV": {"about": "A thin slab's edges differ from a thick crystal's, and may be those of either face. An empty level within 1.2 eV of the vacuum is left out.", "r²SCAN+rVV10": {"clean_slab_over_the_whole_zone": {"highest_filled": -5.9, "lowest_empty": -4.64}, "free_adsorbate": {"highest_filled": -10.54}, "with_the_adsorbate_on_the_mesh": {"highest_filled": -6.54, "lowest_empty": -5.25, "shares_of_those_on_the_adsorbate": [0.0, 0.01]}}, "HSE06": {"clean_slab_over_the_whole_zone": {"highest_filled": -6.7, "lowest_empty": -4.16}, "free_adsorbate": {"highest_filled": -11.84}, "with_the_adsorbate_on_the_mesh": {"highest_filled": -7.37, "lowest_empty": -4.8, "shares_of_those_on_the_adsorbate": [0.0, 0.01]}}}, "runs_below": "They are those on the slab with its adsorbate, and any that ran out of memory. The references' had like inputs, and are left out with their warnings. The first steps were stopped after six on purpose, which the DFT code can call a failure.", "run_times": ["relaxations with a learned potential, and not DFT (132 atoms): 11 s on one shared H100.", "search for poses with the learned potential PET-MAD-S 1.6.0 and D3 (132 atoms): 1,093 s on 16 vCPUs (AMD EPYC).", "r²SCAN+rVV10 first steps from several poses in the DFT code, 3 runs (132 atoms): 164 to 638 s each on 8 vCPUs (AMD EPYC, Intel Xeon).", "r²SCAN+rVV10 relaxation, 2 runs (132 atoms): 85 to 307 s each on 8 vCPUs (AMD EPYC, Intel Xeon).", "r²SCAN+rVV10 forces at displaced structures, for vibrations, in the DFT code (132 atoms): 2,138 s on 8 vCPUs (Intel Xeon).", "r²SCAN+rVV10 single point, 2 runs (132 atoms): 195 to 451 s each on 8 vCPUs (Intel Xeon).", "rev-vdW-DF2 and RPBE single points (132 atoms): 50 s on 8 vCPUs (AMD EPYC).", "HSE06 single point (132 atoms): 456 s on 8 vCPUs (AMD EPYC).", "ωB97M-V single point (132 atoms): 1,185 s on 8 vCPUs (AMD EPYC)."]}